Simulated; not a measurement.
{"formula": "Rb4ScPu3Se8", "space_group": "R-3m", "property": "orbital make-up of the electronic states", "method": {"name": "r²SCAN+rVV10, with Löwdin's projections of the states", "program": "our DFT code", "known_error": "In our tests on 61 crystals, our DFT code and VASP agreed within 0.05 eV on a centre and 1 point on a share nine times in ten, but another choice of orbitals often changes a share by 10 to 60% of itself, and typically moves a centre by 0.1 eV, or by 0.3 for an early metal's d and 0.7 for a metal's p."}, "notes": ["Our DFT code projects the states on free atoms' orbitals, made orthogonal by Löwdin's method, and our own script averages over energy, so counts and shares are approximate.", "A shell's centre is the mean energy of the middle 80% of its filled states, over all its element's atoms, and its marks are the means around their 10% and 90% points. Its count includes its share of the bonds, so a formally empty shell has one too.", "Energies are from the valence-band top, and states are counted down to −12 eV, or −17 for Rb 4p, Sc 3d, Pu 6d and Se 4p. A shell may have gaps between its marks, so its centre is a mean and needn't be a level. Weight in a distant band can pull a mark far out, and the centre too.", "In reality the 5f states of Pu are much changed by spin–orbit coupling and by correlation, which are left out, so their figures are only a rough guide.", "The shares of the highest filled and the lowest empty state are means over any states that are degenerate with them. Those within 0.3 eV can differ, since a flatter band nearby can outweigh that state.", "The rest of the states lies in shells that aren't named, such as most elements' outer s, or in no orbital, as between the atoms. Most metals' empty p shells aren't projected on, so their neighbours' counts and shares take in part of that weight.", "The d shells of Sc and Pu are wide enough to take in part of the neighbours' states, so their weight in the filled states can be too high.", "These states are calculated without spin–orbit coupling, which would split Rb 4p and Se 4p.", "The remaining notes are on the crystal's structure and ground state.", "A partly filled 5f shell has several states in r²SCAN, and a calculation can end in one that is up to 0.1 eV per atom above the lowest, with another gap and another ranking of the magnetic orders.", "r²SCAN puts the filled 5f levels of plutonium too high and the empty ones too low, so the real gap may be much wider than r²SCAN's.", "With spin–orbit coupling a gap in r²SCAN+rVV10 is usually too narrow, so it needn't be nearer the real one than the gap without.", "r²SCAN+rVV10 can choose the wrong magnetic order, or give one to a crystal that really has none."], "caution": "The crystal's structure or ground state is in some doubt; see the notes after the results.", "structure": {"cell": {"a": 8.479, "c": 23.584}, "sites": [["Rb", "3a", 0, 0, 0], ["Rb", "9e", 0.5, 0, 0], ["Sc", "3b", 0, 0, 0.5], ["Pu", "9d", 0.5, 0, 0.5], ["Se", "6c", 0, 0, 0.2342], ["Se", "18h", 0.1589, 0.8411, 0.5647]], "relaxed_in": "r²SCAN+rVV10", "starting_structure": "a calculated one from the Alexandria database"}, "values": {"filled_shells": {"Rb 4p": {"electrons_per_atom": 6.0, "centre_eV": -11.56, "lower_mark_eV": -12.2, "upper_mark_eV": -11.3}, "Sc 3d": {"electrons_per_atom": 1.5, "centre_eV": null, "lower_mark_eV": null, "upper_mark_eV": -1.8}, "Pu 6d": {"electrons_per_atom": 2.0, "centre_eV": null, "lower_mark_eV": null, "upper_mark_eV": -2.1}, "Pu 5f": {"electrons_per_atom": 5.3, "centre_eV": -0.74, "lower_mark_eV": -2.0, "upper_mark_eV": -0.1}, "Se 4p": {"electrons_per_atom": 4.8, "centre_eV": -2.55, "lower_mark_eV": -3.7, "upper_mark_eV": -1.6}}, "shares_within_0.3_eV_of_the_valence_band_top_percent": {"Pu 5f": 94, "Se 4p": 4, "Pu 6d": 1, "the rest": 1}, "shares_within_0.3_eV_of_the_conduction_band_bottom_percent": {"Pu 5f": 85, "Se 4p": 7, "Pu 6d": 3, "Sc 3d": 2, "the rest": 3}, "shares_of_the_highest_filled_state_percent": {"Pu 5f": 95, "Se 4p": 4}, "shares_of_the_lowest_empty_state_percent": {"Pu 5f": 88, "Pu 6d": 5, "Sc 3d": 4, "Se 4p": 2, "the rest": 2}, "other_spins_edge_below_the_valence_band_top_eV": 1.25, "other_spins_edge_above_the_conduction_band_bottom_eV": 0.57, "top_and_bottom_have_opposite_spins": false}, "ground_state": {"method": "r²SCAN+rVV10", "program": "our DFT code", "energy_above_hull_meV_per_atom": 5, "magnetic_order": "ferromagnetic", "kind_of_order_is_decided_in_this_method": false}, "notes_on_the_results": {"notes": ["Part of Sc 3d lies far down, among the s bands, which pull its lower mark down to −7.5 eV, and can pull its centre too, which comes out at −2.73 eV, so neither is given as a value.", "Part of Pu 6d lies far down, among the s bands, which pull its lower mark down to −12.8 eV, and can pull its centre too, which comes out at −4.54 eV, so neither is given as a value.", "The highest energy at which Rb 4p holds most of the states is −11.05 eV, and the next band begins 6.65 eV above that.", "The remaining notes are on the crystal's structure and ground state.", "The ground state's moments on plutonium are the spins alone, without the orbital moments that spin–orbit coupling brings. The real moments on plutonium, and their order, may be quite different, or they may vanish.", "The magnetic order is undecided, since the lowest states are too close to rank with confidence."]}, "run_times": {"this_property": ["Our DFT code, r²SCAN+rVV10 single point with density of states (16 atoms, 4×4×4 k-mesh, 8×8×8 k-mesh for the density of states, spin-polarised): 3.4 min on 16 vCPUs (Intel Xeon)."]}}